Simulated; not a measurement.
{"formula": "Ba2Zn3Sn5", "space_group": "Ibam", "property": "electric field gradients and quadrupole couplings", "method": {"name": "r²SCAN", "program": "dft", "known_error": "In our tests on 74 crystals, 83 quadrupole couplings of various elements lay typically 10% from the measured ones, and within 25% four times in five, though small ones can be far off."}, "notes": ["The gradients are for atoms at rest. Vzz is the tensor's principal value of largest size. A coupling is the size of eQVzz/h, for the isotope's tabulated quadrupole moment Q (Stone, IAEA, INDC(NDS)-0833, 2021). A site's number counts its element's sites in the structure's order.", "Spin–orbit coupling is left out, which can move the gradients at and beside Sn. In our tests it moved some heavy elements' by next to nothing, and Bi's in Bi₂Se₃ by over half.", "The remaining notes are on the crystal's structure and ground state.", "r²SCAN puts grey tin, the reference for Sn, about 0.1 eV per atom too far below white tin, the metal (against the real difference in Mehl et al., arXiv:2010.07168). So a metal's formation energy can be about 0.1 eV too high for each Sn atom, as our fit to measured intermetallics also finds, with a wide scatter. That changes its energy above the hull only where elemental Sn is a competing phase."], "caution": "Some of these results are doubtful; see the notes after them.", "structure": {"cell": {"a": 11.103, "b": 14.032, "c": 6.983}, "sites": [["Ba", "8j", 0.2411, 0.1254, 0], ["Zn", "4a", 0, 0, 0.25], ["Zn", "8j", 0.1287, 0.3778, 0], ["Sn", "4b", 0.5, 0, 0.25], ["Sn", "8g", 0, 0.2594, 0.25], ["Sn", "8j", 0.1302, 0.8851, 0]], "relaxed_in": "r²SCAN", "starting_structure": "a calculated one from the Alexandria database"}, "values": {"sites": {"Ba": {"Vzz_1e21_V_per_m2": 1.89, "asymmetry": 0.27, "isotope": "137Ba", "quadrupole_coupling_size_MHz": 10.8, "highest_NQR_line_MHz": 5.47}, "Zn1": {"Vzz_1e21_V_per_m2": -2.7, "asymmetry": 0.17, "Vzz_axis": "along a", "isotope": "67Zn", "quadrupole_coupling_size_MHz": 7.97, "highest_NQR_line_MHz": 2.38}, "Zn2": {"Vzz_1e21_V_per_m2": -1.58, "asymmetry": 0.17, "Vzz_axis": "along a (towards a neighbouring Sn)", "isotope": "67Zn", "quadrupole_coupling_size_MHz": 4.66, "highest_NQR_line_MHz": 1.39}, "Sn1": {"Vzz_1e21_V_per_m2": -17.5, "asymmetry": 0.01}, "Sn2": {"Vzz_1e21_V_per_m2": -18.0, "asymmetry": 0.08}, "Sn3": {"Vzz_1e21_V_per_m2": -10.0, "asymmetry": 0.94}}}, "ground_state": {"method": "r²SCAN", "program": "dft", "energy_above_hull_meV_per_atom": 28, "magnetic_order": "none"}, "notes_on_the_results": {"notes": ["At Ba, Sn1, Sn2 and Sn3, a coarser mesh of k-points may change the gradient by up to a quarter, or by 0.04 × 10²¹ V/m² where it is small.", "Where the asymmetry is near 1, Vzz's sign and axis say little."]}, "run_times": {"this_property": ["r²SCAN single point with electric field gradients, 2 runs (20 atoms): 19 s (360 k-points) and 26 s (192 k-points) on 16 vCPUs."]}}